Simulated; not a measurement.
{"formula": "BaSrBiNbO6", "space_group": "P222", "property": "relaxed structure and formation energy", "method": {"name": "r²SCAN", "program": "dft", "known_error": "On oxides and halides in our tests, it missed measured formation enthalpies by 0.07 eV per atom and volumes by 1% on average. Its competing phases and elements may have used any of our builds. Put on one zero, their energies agreed within 0.13 meV per atom in nine of ten, but about one magnetic run in fifty ended in another state."}, "notes": ["The values with spin–orbit coupling rest on a further run, with no atom moved. All the others leave it out. In our tests on four compounds of Pb, formation energies lay 0.12 eV per atom below measured enthalpies on average without the coupling, and 0.03 below with it.", "The hull is built from a list of measured and predicted phases of these elements, in the same method. Most of those were relaxed by a learned potential and then loosely by DFT, which in a few left the potential's cell as it was.", "In our tests the cohesive energies of 22 transition metals missed by 0.4 eV per atom on average, and a compound carries its elements' errors in proportion.", "Without spin–orbit coupling, which lowers free atoms of Tl, Pb, Bi and Po, the cohesive energy is too high.", "A label such as Ba1 counts that element's sites, in the structure's order.", "The relaxed crystal is itself among the listed phases, one from the Materials Project.", "With spin–orbit coupling a gap in r²SCAN is usually too narrow, so it needn't be nearer the real one than the gap without."], "caution": "Some of these results are doubtful; see the notes after them.", "values": {"formation_energy_eV_per_atom": -2.679, "energy_above_hull_meV_per_atom": 51, "cohesive_energy_eV_per_atom": 5.64, "band_gap_eV": 2.65, "gap_is_direct": true, "least_direct_gap_eV": 2.65, "density_g_per_cm3": 6.72, "volume_Å3_per_atom": 15.39, "magnetic_order": "none", "formation_energy_with_spin_orbit_eV_per_atom": -2.63, "band_gap_with_spin_orbit_eV": 2.27, "least_direct_gap_with_spin_orbit_eV": 2.27, "dimensions_of_bonding": 3, "is_polar": false, "nearest_neighbours_Å": {"Nb–O": 1.94, "Bi–O": 2.18, "Sr–O": 2.48, "Ba–O": 2.74}, "neighbours": {"Ba1": "12 O (4 at 2.84, 4 at 3.13 and 4 at 3.29 Å)", "Ba2": "8 O (4 at 2.74 and 4 at 3.05 Å) [distorted BaO₈ cube; 4 more O at 3.58 Å]", "Ba3": "12 O (4 at 2.74, 4 at 3.14 and 4 at 3.29 Å)", "Ba4": "12 O (4 at 2.84, 4 at 2.99 and 4 at 3.06 Å) [BaO₁₂ icosahedron]", "Sr1 and Sr3": "8 O (4 at 2.48 to 2.54 and 4 at 3.20 to 3.21 Å) [more O from 3.31 Å]", "Sr2": "8 O (4 at 2.55 and 4 at 3.02 Å) [4 more O at 3.41 Å]", "Sr4": "8 O (4 at 2.59 and 4 at 2.77 Å) [SrO₈ cube]", "Bi": "6 O at 2.18 to 2.55 Å [BiO₆ octahedron, uneven bonds]", "Nb": "6 O at 1.94 to 2.07 Å [NbO₆ octahedron, angles 85 to 94°]", "O1": "1 Nb at 2.01 Å, 1 Bi at 2.30 Å (Nb–O–Bi 159°), 2 Ba at 2.74 and 3.29 Å and 1 Sr at 2.77 Å", "O2 and O3": "1 Nb at 1.97 to 2.07 Å, 1 Bi at 2.18 to 2.41 Å, 2 Sr (1 at 2.48 to 2.59 and 1 at 3.02 to 3.21 Å) and 1 Ba at 2.84 to 3.13 Å", "O4": "1 Nb at 1.94 Å, 1 Bi at 2.55 Å, 3 Ba (1 at 2.74, 1 at 2.84 and 1 at 3.29 Å) and 1 Sr at 3.20 Å", "O5 and O6": "1 Nb at 1.98 to 2.04 Å, 1 Bi at 2.28 to 2.37 Å, 1 Sr at 2.54 to 2.55 Å and 2 Ba at 2.99 to 3.14 Å"}, "shortest_distances_of_other_pairs_Å": {"Sr–Bi": 3.6, "Ba–Bi": 3.61, "Sr–Nb": 3.65, "Ba–Nb": 3.66}, "lowest_mixture_of_other_formulas": [{"formula": "Ba5Nb4O15", "space_group": "P-3m1", "share_of_atoms": 0.48, "formation_energy_eV_per_atom": -3.21, "structure_is_from": "the Materials Project"}, {"formula": "Sr2Bi2O5", "space_group": "Pnma", "share_of_atoms": 0.225, "formation_energy_eV_per_atom": -2.13, "structure_is_from": "the Materials Project"}, {"formula": "SrBi2O4", "space_group": "C2/m", "share_of_atoms": 0.175, "formation_energy_eV_per_atom": -1.855, "structure_is_from": "the Materials Project"}, {"formula": "Sr5Nb4O15", "space_group": "P-3c1", "share_of_atoms": 0.12, "formation_energy_eV_per_atom": -3.215, "structure_is_from": "the Materials Project"}], "energy_above_that_mixture_meV_per_atom": 51}, "structure": {"cell": {"a": 8.496, "b": 8.582, "c": 8.442}, "sites": [["Ba", "1a", 0, 0, 0], ["Ba", "1b", 0.5, 0, 0], ["Ba", "1d", 0, 0, 0.5], ["Ba", "1h", 0.5, 0.5, 0.5], ["Sr", "1c", 0, 0.5, 0], ["Sr", "1e", 0.5, 0.5, 0], ["Sr", "1f", 0.5, 0, 0.5], ["Sr", "1g", 0, 0.5, 0.5], ["Bi", "4u", 0.249, 0.2599, 0.2557], ["Nb", "4u", 0.2497, 0.2561, 0.7507], ["O", "4u", 0.0186, 0.2478, 0.7033], ["O", "4u", 0.2084, 0.2997, 0.9757], ["O", "4u", 0.2312, 0.4909, 0.6994], ["O", "4u", 0.2581, 0.0336, 0.7887], ["O", "4u", 0.2972, 0.216, 0.5177], ["O", "4u", 0.4777, 0.2875, 0.7896]], "relaxed_in": "r²SCAN", "before_relaxation": {"source": "a calculated one from the Materials Project", "space_group": "P222", "cell": {"a": 8.601, "b": 8.609, "c": 8.61}, "sites": [["Ba", "1a", 0, 0, 0], ["Ba", "1b", 0.5, 0, 0], ["Ba", "1d", 0, 0, 0.5], ["Ba", "1h", 0.5, 0.5, 0.5], ["Sr", "1c", 0, 0.5, 0], ["Sr", "1e", 0.5, 0.5, 0], ["Sr", "1f", 0.5, 0, 0.5], ["Sr", "1g", 0, 0.5, 0.5], ["Bi", "4u", 0.249, 0.256, 0.2496], ["Nb", "4u", 0.2512, 0.2531, 0.7493], ["O", "4u", 0.0159, 0.2247, 0.7218], ["O", "4u", 0.2118, 0.2896, 0.9823], ["O", "4u", 0.2132, 0.4841, 0.7035], ["O", "4u", 0.2736, 0.0232, 0.7813], ["O", "4u", 0.2945, 0.2169, 0.5209], ["O", "4u", 0.4768, 0.2957, 0.7901]]}}, "notes_on_the_results": {"notes": ["DFT reaches this structure both by itself and after a learned potential has taken the relaxation's first steps. No distortion of lower symmetry was looked for, except any that an order of spins or orbitals brings, so the crystal may be unstable against one.", "Through its 8 to 12 O, each Ba shares faces with 0 to 2 Ba, 0 to 2 Sr, 0 to 4 Bi and 0 to 4 Nb, edges with 0 to 2 Ba, 2 to 6 Sr, 0 to 4 Bi and 0 to 4 Nb, and corners with 0 to 8 Ba and 0 to 12 Sr. Through its 8 O, Sr1 shares edges with 2 Ba, 4 Sr, 4 Bi and 4 Nb, and corners with 4 Ba. Through their 8 O, Sr2 and Sr4 each share edges with 4 Ba, 2 Sr, 4 Bi and 4 Nb, and corners with 4 Ba. Through its 8 O, Sr3 shares faces with 2 Ba, edges with 4 Ba, 4 Bi and 4 Nb, and corners with 4 Ba. Through its 6 O, Bi shares faces with 3 Ba, edges with 1 Ba and 4 Sr, and corners with 6 Nb. Through its 6 O, Nb shares faces with 3 Ba, edges with 1 Ba and 4 Sr, and corners with 6 Bi.", "The formation energy is relative to bcc Ba, fcc Sr (ferromagnetic in r²SCAN, unlike the real metal; the moments lower that metal by about 8 meV per Sr atom), rhombohedral Bi, bcc Nb and O₂ molecules.", "Learned potentials relaxed some other structures of this formula and put them higher, and DFT didn't calculate them. The nearest is in space group F-43m, and is estimated to lie about 60 meV per atom higher.", "No moments survive from a start with parallel spins.", "The band gap is direct, at the zone-boundary point k = (0.5, 0.5, 0.5). Here k is in the reciprocal axes of the conventional cell.", "Its band edges weren't searched for again with spin–orbit coupling, so its gap with that may be too wide.", "Without spin–orbit coupling, a wide gap in r²SCAN of an oxide of Bi is typically within about 10% of the measured edge of absorption."]}, "run_times": {"relaxation_and_ground_state": ["The learned potential PET-MAD, first guess at the structure, which DFT may not use (40 atoms): 16 s on 4 vCPUs (Intel Xeon).", "r²SCAN single point, 3 runs (40 atoms): from 23 s (3×3×3 k-mesh, spin-polarised) to 28 s (72 k-points) on 16 vCPUs (AMD EPYC), summing to 78 s.", "r²SCAN single point (40 atoms, 3×3×3 k-mesh): 41 s on 4 vCPUs (AMD EPYC).", "r²SCAN relaxation, 2 runs (40 atoms, 3×3×3 k-mesh, 7 steps): 31 to 34 s each on 16 vCPUs (AMD EPYC).", "r²SCAN single point with band energies, 2 runs (40 atoms, 3×3×3 k-mesh): 24 s (bands at 14 k-points) and 42 s (bands at 43 k-points) on 16 vCPUs (AMD EPYC).", "r²SCAN+SOC single point with band energies (40 atoms, 3×3×3 k-mesh, bands at 11 k-points): 81 s on 16 vCPUs (AMD EPYC).", "Together these used 81 vCPU-minutes."]}}